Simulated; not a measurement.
{"formula": "Na3Tl3OsO8", "space_group": "C2/m", "property": "effective masses", "method": {"name": "r²SCAN without spin–orbit coupling or phonons, as the bare bands' conductivity masses, averaged over each edge's carriers at 300 K", "program": "The DFT code and BoltzTraP2 26.3.1", "known_error": "We have no test on magnets, whose masses depend strongly on the functional."}, "notes": ["A carrier's mass is the harmonic mean over directions.", "The distance to the next band is the least at one k-point, among the states within 0.1 eV of the edge.", "Spin–orbit coupling on its heavy atoms can change the masses markedly.", "The moments are held in their order, which a real crystal may have lost at 300 K. Another order, even of nearly the same energy, can halve or double a heavy mass.", "The remaining notes are on the crystal's structure and ground state.", "The magnetic orders were compared without spin–orbit coupling, which is strong on Os, and can change which is lowest.", "r²SCAN can choose the wrong magnetic order, or give one to a crystal that really has none."], "caution": "Some of these results are doubtful; see the notes after them.", "structure": {"cell": {"a": 11.461, "b": 6.847, "c": 11.682, "beta": 108.68}, "sites": [["Na", "2a", 0, 0, 0], ["Na", "2d", 0, 0.5, 0.5], ["Na", "8j", 0.0001, 0.2478, 0.2562], ["Tl", "4e", 0.25, 0.25, 0], ["Tl", "4f", 0.25, 0.25, 0.5], ["Tl", "4i", 0.2462, 0, 0.7469], ["Os", "4i", 0.249, 0, 0.2536], ["O", "4i", 0.1293, 0, 0.856], ["O", "4i", 0.1509, 0, 0.3689], ["O", "4i", 0.3517, 0, 0.1551], ["O", "4i", 0.3596, 0, 0.6284], ["O", "8j", 0.1487, 0.2014, 0.1552], ["O", "8j", 0.1501, 0.2926, 0.639]], "relaxed_in": "r²SCAN", "starting_structure": "a calculated one from the Alexandria database"}, "values": {"electron_mass_mₑ": 0.84, "electron_masses_by_direction_mₑ": {"along b": 0.65, "at 6° from c": 0.69, "at 6° from the normal to the bc plane": 1.7}, "electron_density_of_states_mass_mₑ": 0.83, "effective_density_of_conduction_states_at_300_K_per_cm3": 1.9e+19, "distance_to_the_next_conduction_band_of_its_spin_eV": 0.17, "hole_mass_mₑ": 2.0, "hole_masses_by_direction_mₑ": {"along b": 1.2, "at 3° from c": 1.5, "at 3° from the normal to the bc plane": 35}, "hole_density_of_states_mass_mₑ": 3.0, "effective_density_of_valence_states_at_300_K_per_cm3": 1.3e+20, "distance_to_the_next_valence_band_of_its_spin_eV": 0.07}, "ground_state": {"method": "r²SCAN", "program": "dft", "energy_above_hull_meV_per_atom": 33, "magnetic_order": "antiferromagnetic"}, "notes_on_the_results": {"notes": ["The gap of these bands, 0.48 eV, is well under HSE06's, 0.97, but HSE06 can overstate the gaps of such compounds, so either may be the nearer.", "The real crystal may be a metal, without these band edges.", "The magnetic cell is twice as large as the crystal's primitive cell. That folds the bands, so the next band can be the same one, brought from another wavevector.", "The remaining notes are on the crystal's structure and ground state.", "The crystal's relaxation began in space group R-3m with 15 atoms in the primitive cell, and didn't keep that symmetry.", "The pattern of the opposed spins is in doubt, since the order that was lowest in rougher runs seems to lack a change of structure by which the ground state gained.", "Against the structure on which the magnetic orders were first compared, the lowest one's relaxation strains the crystal by up to 1.3% and shifts atoms by up to 0.25 Å.", "The ground state's band edges weren't searched for again with spin–orbit coupling, so its gap with that may be too wide.", "Without a U, the gap in r²SCAN of a compound with moments on an open d shell can be several times too narrow."]}, "run_times": {"this_property": ["r²SCAN single point with band energies, 7 runs (60 atoms, 128 k-points, spin-polarised): from 3.3 min (bands at 23 k-points) to 11 min (bands at 259 k-points) on 16 vCPUs, summing to 51 min.", "BoltzTraP2, band interpolation and Boltzmann transport (60 atoms, 20 bands, 408 irreducible k-points): 7 s on 4 vCPUs (AMD EPYC).", "Together these used 14 vCPU-hours."]}}